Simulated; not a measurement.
{"material": "amorphous SiO₂/largely crystalline HfO₂ with an oxide layer of 50% Nd and 50% Sc, at 3.6×10¹⁴ cations/cm²", "family": "thinner and thicker dipole layers between amorphous silica and largely crystalline hafnia", "design": {"dopant": "Sc", "codopant": "Nd", "share": 50, "cations": 4}, "added_cations_1e14_per_cm2": {"Nd": 1.81, "Sc": 1.81}, "method": "Learned potentials made this structure. NEP89 quenched the two films, and PET-MAD relaxed them, and then, with every mass set to 25 u, melted the middle of the stack at 5000 K, held it at 3200 K for 4.5 ps, cooled it to 1400 K in 9 ps and then to 100 K, and relaxed it. r²SCAN in our DFT code at 500 eV (PAW, Γ point, dipole correction) then relaxed it for up to 12 steps, towards 0.12 eV/Å. Atoms tagged 0 stayed where the potentials put them, and those tagged 2 moved as one body. The undoped stacks' and crystalline oxides' values were calculated beforehand in our DFT code, with the same PAW files. A threshold shift is the vacuum step of a blank, which is the same stack with a layer of HfO₂, less this stack's. The learned potential is poor for open 4f shells, so it melted La in place of Nd, and only the DFT relaxation tells the two apart. There Nd is trivalent, with its 4f electrons held in the core, so their levels are left out of the gap. The blank's layer has as many cations as this one. What HSE06 adds to the blank is taken from a blank with eight. No cell was tested for whether bonds still join the silica to the hafnia.", "check_against_measurements": "At this dose the method failed its check. With La, Al and Y, mean shifts from the blank were 0.165 V off, where predicting no shift gives 0.166, though the three came out in the measured order. From the stack with no layer, which wasn't the check's zero, they were 0.05 V off. The measured values were interpolated or scaled from other doses, and the other elements and quantities are unchecked at this one. No measured shift was compared for Nd. Measured with Sc alone, in other stacks: −0.05 V for a whole film of its oxide, with fixed charge taken out (Adachi et al., ECS Transactions 11(4), 157, 2007).", "limits": "There is no silicon channel, gate metal or fixed charge, and the layer was put at the interface by hand. The potentials have no explicit long-range electrostatics. PET-MAD's energies favour large dipoles more than r²SCAN's do, so it probably exaggerates differences between layers. The slab's free faces can set its gap. The melt's height is fixed by an assumed volume for each oxide, which the added thickness mostly repeats.", "note": "This is one small glass. Its step scatters from glass to glass by 0.6 to 1.2 V, depending on the layer, so only the mean of many is a prediction. A state's shares are as our DFT code divides it among the atoms, and another division would give other shares.", "caution": "Some of these results are doubtful; see the notes after them.", "zero_of_the_shifts": "The blank only adds HfO₂ to HfO₂, which should shift nothing, yet its vacuum step lies 0.21 ± 0.05 V from that of the stack with no layer, for an unknown cause. So the zero of these shifts is unsure by about that much, and those from the blank were mostly more negative than the measured ones.", "threshold_shift_of_all_cells_V": {"mean": -0.239, "standard_error": 0.07, "cells": 127, "mean_from_the_stack_with_no_layer": -0.028}, "r2SCAN": {"vacuum_step_hafnia_less_silica_eV": -0.848, "slab_gap_eV": 4.378, "highest_filled_state_shares": {"O": 0.93, "Si": 0.01, "Hf": 0.04, "Nd": 0.01, "Sc": 0.01}, "lowest_empty_state_shares": {"O": 0.52, "Si": 0.07, "Hf": 0.31, "Nd": 0.03, "Sc": 0.07}, "threshold_shift_V": -0.524, "largest_force_left_eV_per_angstrom": 0.051, "dopants": {"Nd": {"effective_coordination_number": 5.15, "oxygen_bond_angstrom": 2.373, "share_of_its_oxygens_on_Si": 0.33, "share_of_its_oxygens_on_Hf": 0.83}, "Sc": {"effective_coordination_number": 5.37, "oxygen_bond_angstrom": 2.096, "share_of_its_oxygens_on_Si": 0.1, "share_of_its_oxygens_on_Hf": 1.0}}, "Si_O_Si_bridges": 45, "oxygens_on_one_Si": 6, "O_O_bonds": 0}, "structure_from_the_learned_potentials": {"cell_angstrom": [10.5, 10.5, 28.0], "elements": "O O O O O O O O O Si O O Si Si O Si Si Si O O O O O O O Si O O O O O Si O O O O O O O O O O Si Si Si O Si O O O Si O O O Si Si O O Si Si Si O Si O Si Si O O Si O Si Si O Hf O O O O O O O Hf Hf O O O Hf Hf O Hf O O O Hf Hf O Hf O O O Hf O O O O O O Hf O O O O Hf O O Hf O Hf Hf O O O O Hf O Hf O O O O O Hf O Hf Hf O Hf Hf O Hf O Hf O O Nd O O O Sc O O Sc Nd O", "tags": "1001000100101011101011011101100011011110001100100000001011101111101100002221211212211121211222111111121212112122211111221221121112222212212221221111111111", "positions_angstrom": [[2.856, 2.124, 10.562], [7.977, 2.748, 7.004], [0.426, 9.484, 7.586], [0.745, 7.987, 11.136], [2.584, 2.646, 5.876], [4.185, 0.449, 6.337], [9.515, 9.741, 5.399], [1.587, 5.723, 10.018], [2.039, 4.202, 7.903], [7.746, 1.691, 8.199], [10.067, 10.199, 12.299], [6.371, 1.012, 7.742], [2.33, 0.88, 9.612], [0.568, 9.525, 5.96], [6.414, 2.102, 14.7], [5.251, 4.802, 9.748], [1.271, 6.476, 11.419], [9.56, 9.828, 8.374], [5.584, 0.633, 10.293], [1.297, 8.131, 5.462], [8.532, 6.094, 10.283], [4.433, 1.834, 12.814], [8.597, 4.931, 5.762], [8.865, 7.898, 12.104], [7.547, 2.245, 9.687], [2.981, 2.159, 12.177], [0.085, 3.268, 6.374], [7.646, 5.633, 12.732], [5.516, 5.657, 11.084], [8.351, 9.051, 7.618], [9.152, 0.88, 8.204], [5.559, 10.349, 6.995], [2.01, 0.894, 12.683], [10.347, 5.667, 12.156], [2.138, 6.81, 7.638], [0.867, 0.633, 10.296], [9.408, 9.316, 9.889], [6.774, 2.314, 12.079], [1.587, 5.135, 14.678], [9.245, 4.48, 8.346], [2.243, 1.184, 8.029], [7.773, 6.522, 7.713], [8.813, 6.302, 11.845], [5.336, 8.708, 12.608], [9.147, 3.828, 6.838], [1.614, 5.299, 5.579], [5.792, 2.662, 13.333], [8.038, 7.598, 5.377], [1.598, 0.23, 5.627], [6.657, 4.666, 8.973], [1.607, 3.85, 6.384], [4.051, 5.562, 8.896], [10.165, 6.702, 6.742], [6.602, 9.758, 5.856], [6.204, 2.091, 10.565], [1.216, 6.734, 6.303], [1.449, 5.681, 19.041], [5.418, 7.103, 13.164], [4.861, 9.752, 9.804], [2.69, 1.112, 6.459], [5.985, 5.676, 12.622], [3.263, 10.081, 9.84], [0.522, 0.966, 11.874], [5.259, 8.665, 10.94], [9.914, 8.871, 11.336], [8.066, 5.465, 8.894], [5.088, 3.24, 10.212], [2.421, 3.441, 12.963], [8.619, 6.443, 6.341], [5.19, 9.317, 8.227], [2.451, 5.576, 8.651], [8.099, 9.102, 6.006], [5.443, 3.925, 20.806], [3.973, 7.426, 22.193], [2.678, 2.179, 22.568], [1.771, 3.733, 16.893], [5.12, 9.176, 22.619], [6.859, 3.962, 16.844], [6.89, 2.095, 18.77], [7.972, 3.927, 20.616], [4.28, 5.608, 15.545], [6.56, 5.676, 21.097], [1.309, 2.179, 21.093], [1.711, 0.48, 16.804], [9.244, 8.924, 18.037], [6.654, 5.597, 19.002], [1.31, 9.178, 21.091], [0.556, 3.902, 13.569], [10.371, 2.176, 22.62], [2.774, 0.272, 18.534], [0.107, 2.726, 15.055], [2.678, 9.18, 22.566], [2.676, 5.682, 22.567], [3.973, 0.426, 22.196], [8.088, 4.018, 18.472], [6.856, 9.32, 18.961], [3.219, 0.049, 14.612], [1.627, 9.439, 14.782], [3.855, 1.942, 15.407], [6.924, 0.307, 16.722], [5.473, 9.324, 17.359], [2.723, 7.428, 20.609], [1.433, 9.234, 18.97], [5.118, 5.675, 22.619], [9.413, 8.88, 15.152], [7.927, 5.678, 22.573], [9.608, 0.576, 16.728], [5.634, 2.154, 16.726], [0.193, 3.928, 20.807], [1.521, 7.639, 16.727], [0.194, 7.428, 20.806], [10.371, 9.177, 22.619], [9.224, 7.427, 22.199], [3.886, 6.002, 18.3], [1.742, 2.09, 18.912], [5.45, 5.523, 17.189], [9.031, 5.736, 18.058], [0.274, 9.267, 16.469], [3.972, 3.925, 22.197], [7.973, 0.427, 20.614], [6.429, 7.44, 17.095], [7.929, 2.179, 22.574], [7.974, 7.426, 20.614], [0.495, 2.172, 17.017], [10.407, 2.384, 12.221], [6.56, 2.178, 21.099], [3.894, 8.888, 18.455], [4.594, 0.768, 17.826], [4.392, 3.643, 17.375], [2.723, 0.428, 20.61], [5.445, 0.428, 20.807], [9.226, 0.426, 22.197], [0.194, 0.427, 20.803], [1.308, 5.679, 21.093], [2.404, 7.382, 18.49], [5.12, 2.176, 22.623], [6.561, 9.177, 21.096], [8.236, 0.45, 18.315], [5.447, 7.426, 20.806], [9.223, 3.927, 22.2], [7.929, 9.18, 22.572], [8.034, 7.385, 18.464], [2.72, 3.928, 20.612], [10.37, 5.678, 22.621], [2.793, 7.228, 14.57], [6.567, 9.541, 13.196], [9.443, 2.519, 18.28], [5.497, 4.287, 13.354], [2.732, 4.162, 18.572], [2.446, 6.456, 12.435], [4.354, 9.382, 15.704], [3.114, 3.922, 15.465], [8.183, 0.016, 14.452], [3.911, 9.277, 13.149]]}, "structure_after_r2SCAN": {"cell_angstrom": [10.5, 10.5, 28.0], "elements": "O O O O O O O O O Si O O Si Si O Si Si Si O O O O O O O Si O O O O O Si O O O O O O O O O O Si Si Si O Si O O O Si O O O Si Si O O Si Si Si O Si O Si Si O O Si O Si Si O Hf O O O O O O O Hf Hf O O O Hf Hf O Hf O O O Hf Hf O Hf O O O Hf O O O O O O Hf O O O O Hf O O Hf O Hf Hf O O O O Hf O Hf O O O O O Hf O Hf Hf O Hf Hf O Hf O Hf O O Nd O O O Sc O O Sc Nd O", "tags": "1001000100101011101011011101100011011110001100100000001011101111101100002221211212211121211222111111121212112122211111221221121112222212212221221111111111", "positions_angstrom": [[2.707, 2.179, 10.562], [7.977, 2.748, 7.004], [0.426, 9.484, 7.586], [0.682, 7.978, 11.173], [2.584, 2.646, 5.876], [4.185, 0.449, 6.337], [9.515, 9.741, 5.399], [1.515, 5.732, 9.965], [2.039, 4.202, 7.903], [7.746, 1.691, 8.199], [9.948, 10.228, 12.25], [6.371, 1.012, 7.742], [2.295, 0.897, 9.609], [0.568, 9.525, 5.96], [6.231, 2.0, 14.625], [5.237, 4.765, 9.723], [1.186, 6.445, 11.382], [9.56, 9.828, 8.374], [5.626, 0.583, 10.305], [1.297, 8.131, 5.462], [8.482, 6.132, 10.267], [4.349, 1.93, 12.656], [8.597, 4.931, 5.762], [8.766, 7.921, 12.084], [7.543, 2.243, 9.684], [2.842, 2.17, 12.18], [0.085, 3.268, 6.374], [7.57, 5.644, 12.717], [5.463, 5.583, 11.082], [8.351, 9.051, 7.618], [9.152, 0.88, 8.204], [5.559, 10.349, 6.995], [1.891, 0.861, 12.634], [10.245, 5.666, 12.097], [2.138, 6.81, 7.638], [0.823, 0.561, 10.228], [9.371, 9.28, 9.868], [6.734, 2.336, 12.051], [1.265, 5.07, 14.588], [9.245, 4.48, 8.346], [2.243, 1.184, 8.029], [7.773, 6.522, 7.713], [8.724, 6.331, 11.833], [5.134, 8.654, 12.578], [9.147, 3.828, 6.838], [1.614, 5.299, 5.579], [5.698, 2.652, 13.267], [8.038, 7.598, 5.377], [1.598, 0.23, 5.627], [6.657, 4.666, 8.973], [1.607, 3.85, 6.384], [4.051, 5.562, 8.896], [10.165, 6.702, 6.742], [6.602, 9.758, 5.856], [6.182, 2.072, 10.535], [1.216, 6.734, 6.303], [1.07, 5.513, 18.814], [5.294, 7.067, 13.141], [4.846, 9.744, 9.802], [2.69, 1.112, 6.459], [5.907, 5.658, 12.62], [3.268, 10.138, 9.847], [0.427, 0.951, 11.775], [5.158, 8.607, 10.91], [9.846, 8.864, 11.334], [8.066, 5.465, 8.894], [5.052, 3.182, 10.102], [2.222, 3.369, 13.054], [8.619, 6.443, 6.341], [5.19, 9.317, 8.227], [2.451, 5.576, 8.651], [8.099, 9.102, 6.006], [5.038, 3.759, 20.581], [3.568, 7.259, 21.969], [2.273, 2.012, 22.344], [1.463, 3.513, 16.657], [4.715, 9.009, 22.394], [6.515, 3.834, 16.655], [6.5, 1.924, 18.532], [7.568, 3.76, 20.391], [3.964, 5.476, 15.351], [6.155, 5.509, 20.872], [0.904, 2.012, 20.869], [1.409, 0.335, 16.526], [8.854, 8.777, 17.853], [6.284, 5.443, 18.793], [0.905, 9.011, 20.866], [0.259, 3.863, 13.48], [9.966, 2.009, 22.395], [2.399, 0.096, 18.316], [-0.332, 2.633, 14.874], [2.274, 9.014, 22.341], [2.272, 5.515, 22.343], [3.568, 0.259, 21.971], [7.736, 3.874, 18.265], [6.473, 9.144, 18.76], [2.846, -0.124, 14.532], [1.259, 9.245, 14.553], [3.589, 1.754, 15.211], [6.582, 0.096, 16.516], [5.093, 9.144, 17.181], [2.318, 7.261, 20.384], [1.036, 9.079, 18.717], [4.713, 5.508, 22.394], [9.062, 8.703, 14.989], [7.523, 5.512, 22.348], [9.28, 0.398, 16.524], [5.31, 2.001, 16.584], [-0.212, 3.761, 20.582], [1.193, 7.459, 16.506], [-0.211, 7.261, 20.581], [9.967, 9.011, 22.394], [8.819, 7.26, 21.974], [3.51, 5.845, 18.077], [1.332, 1.905, 18.687], [5.103, 5.368, 16.992], [8.671, 5.585, 17.864], [-0.059, 9.077, 16.251], [3.567, 3.758, 21.972], [7.568, 0.26, 20.39], [6.062, 7.276, 16.894], [7.525, 2.012, 22.349], [7.57, 7.259, 20.39], [0.138, 2.014, 16.807], [10.354, 2.404, 12.016], [6.156, 2.011, 20.874], [3.527, 8.732, 18.31], [4.228, 0.582, 17.621], [4.055, 3.491, 17.183], [2.318, 0.261, 20.385], [5.04, 0.261, 20.582], [8.821, 0.259, 21.973], [-0.21, 0.26, 20.578], [0.904, 5.512, 20.868], [2.04, 7.211, 18.282], [4.715, 2.01, 22.399], [6.156, 9.01, 20.871], [7.88, 0.255, 18.111], [5.042, 7.26, 20.581], [8.818, 3.76, 21.976], [7.524, 9.013, 22.347], [7.655, 7.224, 18.256], [2.316, 3.761, 20.388], [9.966, 5.511, 22.396], [2.538, 7.12, 14.486], [6.32, 9.534, 13.177], [9.062, 2.355, 18.05], [5.46, 4.274, 13.368], [2.365, 4.003, 18.347], [2.368, 6.336, 12.378], [3.894, 9.073, 15.587], [2.831, 3.784, 15.238], [7.906, -0.028, 14.4], [3.674, 9.186, 13.053]]}, "notes_on_the_results": {"known_limit": "Where our DFT code holds a lanthanide's 4f shell in the core, it uses pslibrary's PAW files with an added f projector. That projector was set by agreement with VASP, so a repeat in VASP isn't wholly independent. "}, "run_times": ["melt and quench of 2 cells with the learned potential PET-MAD, 64 runs (154 atoms): 2,997 to 4,966 s each on 4 vCPUs (AMD EPYC, Intel Xeon).", "r²SCAN relaxation in our DFT code, 128 runs (154 atoms): 98 to 805 s each on 16 vCPUs (AMD EPYC, Intel Xeon).", "HSE06 single point in our DFT code, 4 runs (154 atoms): 372 to 585 s each on 16 vCPUs (AMD EPYC)."]}